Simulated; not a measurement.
{"formula": "C12H18MoN4O4", "space_group": "Cc", "property": "spin–orbit splittings at the band edges", "method": {"name": "r²SCAN with spin–orbit coupling", "program": "dft", "known_error": "In our tests on 11 semiconductors with no atom heavier than tellurium, r²SCAN's split-off energies were typically 5% under the measured ones (in Carrier and Wei, arXiv:cond-mat/0403409), while its gaps are usually too narrow, and its spin splittings have had only one test against measurement (Sakano et al., arXiv:1205.3005)."}, "notes": ["The bands, and so the gap, were made self-consistent with spin–orbit coupling, with no atom moved.", "Coordinates of k are in the reciprocal axes of the conventional cell.", "The remaining notes are on the crystal's structure and ground state.", "In a crystal of molecules, the gap in r²SCAN+rVV10 was typically 35 to 45% narrower than by G₀W₀ in our tests."], "structure": {"cell": {"a": 14.041, "b": 7.426, "c": 14.165, "beta": 99.35}, "sites": [["N", "4a", 0, 0.0359, 0], ["N", "4a", 0.0292, 0.0609, 0.9152], ["N", "4a", 0.2829, 0.2673, 0.5237], ["N", "4a", 0.3537, 0.2025, 0.4803], ["H", "4a", 0.022, 0.0829, 0.2845], ["H", "4a", 0.0982, 0.1925, 0.7573], ["H", "4a", 0.1045, 0.4176, 0.7982], ["H", "4a", 0.1392, 0.3612, 0.4823], ["H", "4a", 0.1779, 0.2803, 0.3021], ["H", "4a", 0.2005, 0.1554, 0.0195], ["H", "4a", 0.1773, 0.4302, 0.6481], ["H", "4a", 0.2195, 0.0868, 0.9039], ["H", "4a", 0.1991, 0.0786, 0.6491], ["H", "4a", 0.2319, 0.3174, 0.9373], ["H", "4a", 0.2759, 0.4337, 0.1275], ["H", "4a", 0.2781, 0.4586, 0.7397], ["H", "4a", 0.2878, 0.1206, 0.7511], ["H", "4a", 0.3181, -0.0053, 0.6533], ["H", "4a", 0.3648, 0.1599, 0.3366], ["H", "4a", 0.4248, 0.3268, 0.0546], ["H", "4a", 0.4273, 0.1702, 0.8796], ["H", "4a", 0.492, 0.194, 0.2754], ["Mo", "4a", 0.0004, 0.3085, 0.083], ["C", "4a", 0.0041, 0.0783, 0.3556], ["C", "4a", 0.0685, 0.2888, 0.8029], ["C", "4a", 0.0851, 0.2278, 0.9064], ["C", "4a", 0.1915, 0.194, 0.9443], ["C", "4a", 0.2035, 0.3071, 0.4603], ["C", "4a", 0.2247, 0.2678, 0.3702], ["C", "4a", 0.2556, 0.4448, 0.6626], ["C", "4a", 0.2754, 0.1071, 0.6734], ["C", "4a", 0.3195, 0.2041, 0.3867], ["C", "4a", 0.3057, 0.2813, 0.6296], ["C", "4a", 0.4547, 0.3774, -0.0057], ["C", "4a", 0.4557, 0.2994, 0.9047], ["O", "4a", 0.049, 0.3558, 0.9637], ["O", "4a", 0.0988, 0.2325, 0.1605], ["O", "4a", 0.4056, 0.3039, 0.6505], ["O", "4a", 0.487, 0.0314, 0.1075]], "relaxed_in": "r²SCAN+rVV10", "starting_structure": "a measured one from the Crystallography Open Database"}, "values": {"r²SCAN_gap_without_the_coupling_eV": 3.74, "r²SCAN_gap_with_the_coupling_eV": 3.73, "valence_top_at": "zone-boundary point k = (0.5, 0.5, 0)", "conduction_bottom_at": "near k = (0.58, 0.42, −0.5)", "valence_spin_splitting_meV": 0, "valence_spin_splitting_coefficient_α_eV_Å": "under 0.05", "conduction_spin_splitting_meV": 5, "conduction_spin_splitting_coefficient_α_eV_Å": "under 0.05"}, "ground_state": {"method": "r²SCAN+rVV10", "program": "dft", "energy_above_hull_meV_per_atom": 192, "magnetic_order": "none"}, "notes_on_the_results": {"notes": ["Without the coupling, neither edge is a threefold level that lies clear of the other bands, so no split-off energy is given.", "Spins at the valence edge: the band's two branches lie within 1 meV of each other. Near the zone-boundary point k = (0.5, 0.5, 0) they have no splitting that is linear in k, or one with a coefficient under 0.05 eV Å.", "Spins at the conduction edge: the band's two branches lie 4.9 meV apart. The edge lies 0.080 Å⁻¹ from the zone-boundary point k = (0.5, 0.5, −0.5), where time reversal makes them meet, and under 1 meV lower than the band there. Near that point they have no splitting that is linear in k, or one with a coefficient under 0.05 eV Å. The fit gives about 0.032, which is too small to be resolved here.", "The remaining notes are on the crystal's structure and ground state.", "Its volume ends 6% smaller than in the measured structure from which it began. The calculation leaves out thermal and zero-point expansion."]}, "run_times": {"this_property": ["r²SCAN single point, 2 runs (78 atoms): 8 s (18 k-points) and 87 s (64 k-points) on 16 vCPUs.", "r²SCAN single point with band energies, 2 runs (78 atoms, 18 k-points): 25 s (bands at 50 k-points) and 65 s (bands at 44 k-points) on 16 vCPUs.", "r²SCAN+SOC single point with band energies (78 atoms, 18 k-points, with a search for the band edges over many further k-points): 5.6 min on 16 vCPUs (Intel Xeon).", "Together these used 2.3 vCPU-hours."]}}